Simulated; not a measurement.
{"formula": "Li3Al(BO3)2", "space_group": "P-1", "property": "dielectric response", "method": {"name": "r²SCAN perturbation theory, at 0 K", "program": "dft", "known_error": "In our tests against measurements, in r²SCAN, electronic permittivities of main-group and closed-shell compounds were typically 4% too high (65 crystals), and static ones under 20 were 4% off (85, mostly measured at room temperature)."}, "notes": ["The indices and the reflectance, at normal incidence, hold well below the gap and above the vibrations, and the polarisability is by Clausius and Mossotti's relation. A single permittivity is a mean over directions, and the single index and the reflectance follow from the mean electronic permittivity. The principal indices are listed lowest first, and the birefringence is their spread.", "Tensors have x along a and y in the plane of a and b, and a Born tensor is that of the atom at its site's listed position, with a row for each direction of the field. An element's sites are numbered in the structure's order.", "The listed frequencies are harmonic, at Γ and transverse, with each degenerate set given once. Stability away from Γ wasn't calculated.", "The remaining notes are on the crystal's structure and ground state.", "The gap in r²SCAN is typically 20 to 30% too narrow, by our tests."], "caution": "The crystal's structure or ground state is in some doubt; see the notes after the results.", "structure": {"cell": {"a": 4.871, "b": 6.159, "c": 7.879, "alpha": 74.61, "beta": 89.29, "gamma": 89.49}, "sites": [["Li", "2i", 0.1682, 0.2626, 0.3892], ["Li", "2i", 0.1765, 0.9687, 0.7385], ["Li", "2i", 0.3192, 0.1037, 0.0716], ["Al", "2i", 0.3508, 0.4471, 0.7278], ["B", "2i", 0.1642, 0.6732, 0.0901], ["B", "2i", 0.3414, 0.8215, 0.4301], ["O", "2i", 0.1208, 0.3377, 0.8978], ["O", "2i", 0.2085, 0.9904, 0.3192], ["O", "2i", 0.2266, 0.7059, 0.592], ["O", "2i", 0.2924, 0.8366, 0.9681], ["O", "2i", 0.3103, 0.5139, 0.2167], ["O", "2i", 0.3882, 0.2419, 0.6045]], "relaxed_in": "r²SCAN", "starting_structure": "a measured one from the Crystallography Open Database"}, "values": {"static_permittivity": 5.97, "electronic_permittivity": 2.53, "ionic_permittivity": 3.44, "refractive_index": 1.59, "principal_refractive_indices": [1.555, 1.606, 1.613], "birefringence": 0.058, "reflectance_below_the_gap": 0.052, "electronic_polarisability_Å3_per_formula_unit": 9.2, "static_permittivity_tensor": [[5.41, -0.41, -0.22], [-0.41, 6.99, 0.81], [-0.22, 0.81, 5.51]], "electronic_permittivity_tensor": [[2.57, -0.03, -0.02], [-0.03, 2.48, -0.08], [-0.02, -0.08, 2.55]], "born_charges_e": [{"site": "Li1", "mean": 1.02, "tensor": [[1.06, 0, 0.03], [0.03, 1.05, -0.02], [-0.01, -0.07, 0.93]]}, {"site": "Li2", "mean": 1.07, "tensor": [[1.06, 0, -0.06], [-0.04, 1.06, 0], [0.06, 0.03, 1.08]]}, {"site": "Li3", "mean": 1.03, "tensor": [[1.0, 0.01, 0.05], [0.04, 1.06, -0.06], [-0.04, -0.09, 1.04]]}, {"site": "Al", "mean": 2.68, "tensor": [[2.77, -0.09, -0.32], [-0.2, 2.57, -0.07], [0.06, -0.11, 2.71]]}, {"site": "B1", "mean": 2.11, "tensor": [[2.79, 0.02, 0.1], [0.15, 1.48, -0.72], [-0.11, -0.83, 2.06]]}, {"site": "B2", "mean": 1.99, "tensor": [[2.14, -0.61, -0.18], [-0.64, 1.55, -0.65], [-0.31, -0.56, 2.28]]}, {"site": "O1", "mean": -1.7, "tensor": [[-2.52, -0.11, 0.36], [-0.07, -1.17, 0.09], [0.3, 0.12, -1.41]]}, {"site": "O2", "mean": -1.61, "tensor": [[-1.52, 0.35, -0.24], [0.38, -1.66, 0.34], [-0.25, 0.33, -1.64]]}, {"site": "O3", "mean": -1.65, "tensor": [[-1.4, 0.11, 0.31], [0.1, -1.45, 0.51], [0.31, 0.5, -2.09]]}, {"site": "O4", "mean": -1.64, "tensor": [[-1.56, -0.25, 0.22], [-0.25, -1.52, 0.41], [0.28, 0.48, -1.83]]}, {"site": "O5", "mean": -1.66, "tensor": [[-1.86, 0.23, -0.51], [0.14, -1.4, 0.37], [-0.49, 0.4, -1.72]]}, {"site": "O6", "mean": -1.64, "tensor": [[-1.96, 0.34, 0.24], [0.35, -1.57, -0.19], [0.2, -0.21, -1.41]]}], "infrared_active_frequencies_cm-1": [144, 174, 183, 218, 235, 248, 295, 310, 346, 349, 390, 420, 439, 469, 481, 488, 510, 525, 530, 542, 601, 616, 676, 708, 736, 754, 817, 946, 998, 1186, 1210, 1367, 1428], "permittivity_that_each_adds": [0.09, 0.13, 0.41, 0.26, 0.06, 0.02, 0.11, 0.06, 0.15, 0.18, 0.18, 0.05, 0.05, 0.11, 0.24, 0.1, 0.07, 0.06, 0.29, 0.04, 0.03, 0.06, 0.03, 0.11, 0.04, 0.03, 0.06, 0.03, 0.02, 0.14, 0.11, 0.11, 0.02], "other_optical_frequencies_cm-1": [114, 136, 150, 155, 178, 207, 228, 238, 248, 292, 310, 318, 355, 378, 405, 450, 461, 478, 506, 511, 528, 538, 547, 589, 632, 695, 730, 757, 773, 814, 956, 1011, 1149, 1208, 1359, 1406], "highest_polar_longitudinal_frequency_cm-1": 1491}, "measured": ["Measured: static permittivity 4.9 (ceramic, at 16.9 GHz, sintered at 700 C).", "Measured: static permittivity 4.2 (ceramic, at 16.8 GHz, sintered at 650 C)."], "ground_state": {"method": "r²SCAN", "program": "dft", "energy_above_hull_meV_per_atom": 16, "magnetic_order": "none"}, "notes_on_the_results": {"notes": ["Of the 3.44 that the ions add to the mean permittivity, 0.41 comes from the vibration at 183 cm⁻¹ (kinetic energy 62% O and 32% Li) and 0.29 from that at 530 cm⁻¹ (43% O, 31% Li and 21% Al). The lowest vibration that adds 0.1 or more is at 174 cm⁻¹ (85% O), and adds 0.13. The polar vibrations' mean frequency, weighted by what each adds and taken over inverse squares, is 312 cm⁻¹. That leaves out those under 174 cm⁻¹, which together add only 0.09.", "The lowest optical vibration's kinetic energy is 64% O and 21% Al, and the highest one's 70% B and 29% O.", "The structure's symmetry forbids piezoelectricity.", "The remaining notes are on the crystal's structure and ground state.", "Learned potentials relaxed some other structures of this formula and put them higher, and DFT didn't calculate them, so one may still be lower."]}, "run_times": {"this_property": ["r²SCAN DFPT Γ-point phonons, permittivity and Born charges with their ground state (24 atoms, 48 k-points, further k-points of its own for the field's response): 36 s on 16 vCPUs (AMD EPYC)."]}}